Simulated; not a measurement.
{"film": "amorphous In–Ga oxide (In:Ga = 3:1)", "defect": "one H in an oxygen vacancy", "method": "Plane-wave PAW DFT in VASP 6.6.1, with the potentials In_d, Ga_d_GW, Zn, O and H, at 450 eV, in a periodic amorphous cell of about 72 metal atoms, made self-consistent at the one k-point (¼, ¼, ¼). Each run begins with a rough one in PBEsol, which in a charged cell gives a BRMIX warning, as it starts from neutral atoms. Every run is a single point at a structure that r²SCAN relaxed in our DFT code, in a cell that a learned potential had quenched. A defect's structure is a minimum from a search about one site. It needn't be the lowest there, nor its charge the stable one. The cell has one defect for about 100 O, and a uniform background cancels any charge. Its O are matched to the perfect film's by the least movement, which also names any vacant site, and a distance from the defect is from the nearest of that site and its H. r²SCAN and LAK are meta-GGAs, and HSE06 is a screened hybrid. A shift is a core electron's binding energy, as XPS sees it, less its element's mean in the perfect cell. An initial-state shift has no hole, and is that of the depth of r²SCAN's 1s level, for the metals too. A shift with the hole comes from the cost in total energy of taking an electron from one atom's O 1s, In 3d, Ga 2p or Zn 2p shell and out of the cell, while the valence electrons relax, without spin, and the atoms and the other core electrons are held. That cost less the 1s level's depth is set against its mean over eight O, or two atoms of that metal, drawn at random from the perfect cell, and the difference is added to the initial-state shift. A defect's cell is aligned with the perfect one on the levels of the half of the atoms that lie furthest from the defect. The atoms described are any hydroxyl's O, the nearest metal to any H on metal and, where electrons are trapped, the nearby metal or pair of metals whose spheres gain most s electrons in r²SCAN. Beside an H, those must also match the metals that hold the electrons in our DFT code. If that leaves no O or no metal, the most changed one is added, which is that within 4 Å whose 1s level the defect moves most, up or down. In, Ga and Zn count as bonded to O within 2.65, 2.35 and 2.5 Å, and to H within 2.45, 2.2 and 2.25, and H to O within 1.3.", "film's_making": "The film is modelled by 8 cubic, periodic and stoichiometric cells of 180 atoms, with no surface and no hydrogen of their own. A learned potential cooled each from a melt, at 10 K/ps from 1,900 to 700 K, at no pressure. r²SCAN relaxed the cells to zero pressure, though a cube keeps a shear stress of about 1 GPa, and aged them: it put a vacancy (neutral, and +2) or a proton at each O, or a hydride beside each metal atom, relaxed, undid that and relaxed again, and kept any form that was over 0.04 eV lower with no O–O or metal–metal bond. A wider search can still find lower ones. A sputtered or ALD film isn't made so, and its structure may differ.", "known_errors": "An initial-state shift can have the wrong sign beside a defect: in our first 450 or so defects, r²SCAN's hole added 0.4 to 1.0 eV at a hydroxyl, and took 0.3 to 1.0 eV from a metal with trapped electrons, 0.2 ± 0.1 from a hydride's metal and 0.1 ± 0.2 from an O beside a vacancy. Beside a charged defect that was alone, with no free carriers, the shifts would be roughly 0.2 eV higher for each positive charge and lower for each negative one, which can be 100% of them, and that isn't added. The few drawn atoms leave the zero of the shifts with a hole unsure by about 0.04 eV, or 8% of a shift of 0.5 eV. In five defects' cells, a cutoff of 600 eV or four k-points moved r²SCAN's shifts by at most 0.01 eV, or 2% of their mean size. Between gases, such shifts were within about 5% of those of PySCF with all electrons, though each metal had only two or three gases. No larger cell was tried, and no second code has repeated a film.", "lab_check": "Against hydroxyls' measured O 1s shifts in eight crystalline hydroxides and oxyhydroxides, r²SCAN's were 14% (0.16 eV) off on average, mostly too small, which passes our bar of 25%. LAK's and HSE06's were 12% off. In amorphous InGaZnO₄, ZnGa₂O₄ and ZnAl₂O₄, seven separations of O 1s from a metal's line, less the same in that metal's own oxide, were 92% (0.23 eV) off in r²SCAN, which misses that bar, though the sources themselves scatter by 0.1 to 0.3 eV. The shifts of metal–metal bonds in GaSe and InSe had the right sign and were 33% too small, but are too few for a test. No shift at a vacancy or a hydride was checked.", "series": "XPS shifts: single H atoms in oxygen vacancies in amorphous In–Ga oxide (In:Ga = 3:1)", "cell": {"name": "cell 3, site 144", "atoms_with_no_defect": "In54 Ga18 O108", "side_Å": 13.35, "film's_density_g/cm³": 6.51}, "charge": "+1", "hydrogen_is": "H on metal", "metals_about_the_vacant_site_in_the_perfect_film": "In2Ga", "atoms_within_4_Å_of_the_defect_or_described_below,_by_their_numbers_in_this_cell,_xyz_in_Å": "the vacant site: -0.24 -0.04 -0.23; H 179: 0.00 0.00 0.00; Ga 60: 1.47 -0.54 0.17; In 40: -1.38 0.74 1.92; O 112: -2.55 -0.81 -0.99; O 75: -1.96 1.85 0.25; In 3: -1.31 -0.55 -2.58; O 131: 1.50 -2.22 1.10; O 88: 2.61 0.42 1.26; Ga 71: -0.94 2.71 -1.01; O 165: 2.43 -1.03 -1.34; O 93: -1.07 1.68 -2.55; O 86: 0.14 0.17 3.15; O 162: -2.93 -0.59 1.71; O 160: 0.86 3.16 -0.83; O 74: -0.27 -3.37 -0.89; O 140: 0.41 -1.20 -3.45; In 37: -3.77 0.79 -0.55; In 23: 1.30 -2.75 -2.15; In 50: -3.27 -2.17 0.40; Ga 59: 0.26 -3.66 0.87; In 22: 2.00 -1.21 3.22", "atoms": [{"line": "O 1s of atom 112", "is": "the most changed O within 4 Å", "neighbours_(and_how_many_O_each_metal_has)": "In at 2.04 Å (4 O), In at 2.07 Å (5 O), In at 2.07 Å (5 O)", "from_the_defect_Å": 2.55, "in_the_perfect_film": "In at 2.13 Å (5 O), In at 2.16 Å (6 O), In at 2.22 Å (5 O), In at 2.31 Å (6 O)", "moved_from_there_Å": 0.54, "initial-state_shift_in_r²SCAN_eV": 0.09, "of_which_the_change_from_the_perfect_film_eV": -0.42, "shift_with_the_hole_eV": {"r²SCAN": 0.13, "LAK": 0.13, "HSE06": 0.14}}, {"line": "Ga 2p of atom 60", "is": "the nearest metal to an H on metal", "neighbours": "O at 1.85, 1.86 and 1.92 Å; H at 1.57 Å; nearest metal In at 3.15 Å", "from_the_defect_Å": 1.57, "in_the_perfect_film": "O at 1.82, 1.85, 1.85 and 1.93 Å; nearest metal In at 3.16 Å", "moved_from_there_Å": 0.08, "initial-state_shift_in_r²SCAN_eV": 0.4, "of_which_the_change_from_the_perfect_film_eV": 0.33, "shift_with_the_hole_eV": {"r²SCAN": 0.27, "LAK": 0.29, "HSE06": 0.24}}], "other_atoms_within_4_Å": {"columns": "the atom (and its neighbours), its distance from the defect in Å, its initial-state shift in r²SCAN, and the change in that from the perfect film, in eV", "rows": ["In 40 (4 O, was 5 O) 2.48 0.25 0.12", "O 75 (In2Ga, was In3Ga) 2.60 0.29 0.01", "In 3 (4 O, was 5 O) 2.63 0.21 -0.18", "O 131 (In2Ga2) 2.90 0.47 0.05", "O 88 (In3Ga) 2.93 -0.01 0.03", "Ga 71 (4 O) 2.95 0.05 0.03", "O 165 (In2Ga) 2.96 0.11 0.08", "O 93 (InGa2) 3.01 0.17 -0.04", "O 86 (In4) 3.16 0.34 0.10", "O 162 (In3, was In4) 3.36 -0.02 -0.18", "O 160 (In2Ga) 3.38 0.20 0.00", "O 74 (In2Ga) 3.39 0.09 0.15", "O 140 (In3) 3.48 0.16 0.16", "In 37 (5 O, was 6 O) 3.64 0.11 -0.09", "In 23 (6 O) 3.66 -0.29 -0.02", "In 50 (5 O) 3.75 -0.13 -0.11", "Ga 59 (4 O) 3.77 -0.06 0.02", "In 22 (7 O) 3.97 0.22 0.08"]}, "initial-state_shifts_in_r²SCAN_of_the_cell's_107_O": {"mean_change_from_the_perfect_film_of_the_11_within_4_Å_eV": -0.01, "greatest_eV": {"here": 0.76, "at_the_same_sites_in_the_perfect_film": 0.73}, "number_over_+0.8_eV": {"here": 0, "at_the_same_sites_in_the_perfect_film": 0}}, "rough_addition_to_the_shifts_beside_the_defect_if_it_were_alone,_with_no_background_or_free_carriers,_as_a_point_charge_in_the_film's_calculated_static_permittivity_eV": 0.17, "mean_seconds_for_one_hole_on_16_vCPUs,_with_the_last_two_starting_from_r²SCAN's_orbitals": {"the start in PBEsol": 286, "r²SCAN": 454, "LAK": 637, "HSE06": 2668}, "run_times": ["r²SCAN ground state, with core levels and field gradients, in VASP, 2 runs (180 atoms): 660 to 909 s each on 16 vCPUs (AMD EPYC, Intel Xeon).", "single points with a core hole in r²SCAN, then LAK, then HSE06, in VASP, 2 runs (180 atoms): 3,281 to 4,814 s each on 16 vCPUs (AMD EPYC, Intel Xeon).", "LAK ground state, with core levels and field gradients, in VASP (180 atoms): 1,835 s on 16 vCPUs (Intel Xeon).", "HSE06 ground state, with core levels and field gradients, in VASP (180 atoms): 4,890 s on 16 vCPUs (Intel Xeon)."]}